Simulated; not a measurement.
{"formula": "Sc2ZrPd4Si4", "space_group": "Immm", "property": "optical response and colour of a metal", "method": {"name": "r²SCAN", "program": "dft", "known_error": "In our tests on 21 metals, its reflectance near 633 nm missed the measured one by 4 percentage points in the median, but by 19 to 28 in copper, TiN and AuAl₂, and in an earlier test by 38 in VN."}, "notes": ["The spectrum is that of independent particles, without local fields or spin–orbit coupling. The free electrons' damping isn't calculated, but taken as 0.1 eV. The transitions between bands are smeared by 0.1 eV, and their lifetimes, which would smooth peaks and dips, are left out.", "A reflectance is a flat surface's at normal incidence, and the colour is that of its mirror reflection in daylight. They and ε are means over polarisations. The film is free-standing and has that mean ε, and the sunlight is AM1.5G. The sphere is far smaller than the wavelength, and a value for a range is a mean over photon energy.", "The lowest plasmon is taken as the first energy at which ε₁ rises through zero with an ε₂ under 2, or under 5 if that zero is sharp. The strongest peak of energy loss can lie far higher. Over 8 eV ε₁ often grazes zero, so the plasmon can be many eV wide, and another zero could have counted. Its energy hasn't been tested against measurement."], "values": {"unscreened_plasma_energy_of_free_electrons_eV": 3.01, "least_unscreened_plasma_energy_over_polarisations_eV": 2.47, "polarisation_of_plasmon_and_onset": "along a", "lowest_plasmon_eV": 17.7, "interband_onset_eV": null, "reflectance_percent": {"450 nm": 46, "550 nm": 48, "633 nm": 50, "650 nm": 50}, "permittivity_at_633_nm": {"ε1": 3.1, "ε2": 19}, "interband_ε2": {"0.5 eV": 36, "0.75 eV": 20, "1 eV": 21, "1.25 eV": 28, "1.5 eV": 25, "2 eV": 18, "3 eV": 14, "5 eV": 8.6}, "colour_CIELAB": {"L*": 75, "a*": 1, "b*": 2, "C*": 2}, "sunlight_absorbed_by_an_opaque_piece_percent": 48, "daylight_through_a_10_nm_film_percent": 26, "width_of_hyperbolic_range_eV": 0.0, "absorption_of_a_small_sphere_in_water_um2_per_um3": {"400 to 700 nm": 14, "700 to 1350 nm": 4.9}, "mean_interband_ε2_from_800_to_2500_nm": 25}, "structure": {"cell": {"a": 3.951, "b": 6.804, "c": 13.137}, "sites": [["Sc", "4i", 0, 0, 0.378], ["Zr", "2b", 0, 0.5, 0.5], ["Pd", "8l", 0, 0.2025, 0.1742], ["Si", "4g", 0, 0.3127, 0], ["Si", "4j", 0.5, 0, 0.2177]], "relaxed_in": "r²SCAN", "starting_structure": "a calculated one from the Open Quantum Materials Database"}, "ground_state": {"method": "r²SCAN", "program": "dft", "energy_above_hull_meV_per_atom": 7, "magnetic_order": "none"}, "notes_on_the_results": {"notes": ["The free electrons' plasma energy is 3.01 eV (3.5 along a, 2.5 along b and 3.0 along c). The plasmon is given for light polarised along a, where the crystal conducts best. That polarisation's ε₁ first rises through zero at 0.88 eV, but with an ε₂ of 13 that is too damped to count as a plasmon. The lowest zero that is sharp, or has little loss, is the plasmon at 17.70 eV.", "Up to 8 eV, the mean ε₂ of the transitions between bands has a local peak of 28 at 1.3 eV. For light polarised along a, the ε₂ of the transitions between bands is already over 1 at 0.3 eV, the lowest energy that is looked at, so no onset is given. A clear window, in which it stays under 1 just above the plasmon, is looked for only where the plasmon lies under 5 eV.", "At 633 nm, depending on the polarisation, it reflects 49% along a, 50% along b and 52% along c, a contrast of 4 points by the unrounded values.", "The absorption of a small sphere of it in water has no strong, clear peak between 0.5 and 5 eV, but rises to 52 μm² per μm³ by 5 eV. The sphere's plasmon needs ε₁ near −3.5 and a small ε₂.", "From 5.50 eV to 6.77 eV, ε₁ is negative for one polarisation and positive for another, and that is the widest of several such stretches. But to count as hyperbolic it has to be larger in size than ε₂ in both, and no such range is 0.05 eV wide. Within that stretch it comes nearest at 5.84 eV, where ε is −1.0 + 7.5i along a, 1.5 + 7.4i along b and 0.51 + 6.7i along c."]}, "run_times": {"this_property": ["r²SCAN single point with independent-particle optics (11 atoms, 432 k-points, 151 bands, k·p interpolation between the k-points): 2.7 min on 4 vCPUs (AMD EPYC)."]}}